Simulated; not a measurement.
{"material": "amorphous SiO₂/largely crystalline HfO₂ with an oxide layer of 50% Bi and 50% Sc, at 3.6×10¹⁴ cations/cm²", "family": "thinner and thicker dipole layers between amorphous silica and largely crystalline hafnia", "design": {"dopant": "Sc", "codopant": "Bi", "share": 50, "cations": 4}, "added_cations_1e14_per_cm2": {"Bi": 1.81, "Sc": 1.81}, "method": "Learned potentials made this structure. NEP89 quenched the two films, and PET-MAD relaxed them, and then, with every mass set to 25 u, melted the middle of the stack at 5000 K, held it at 3200 K for 4.5 ps, cooled it to 1400 K in 9 ps and then to 100 K, and relaxed it. r²SCAN at 500 eV (PAW, Γ point, dipole correction) then relaxed it for up to 12 steps, towards 0.12 eV/Å. Atoms tagged 0 stayed where the potentials put them, and those tagged 2 moved as one body. The undoped stacks' and crystalline oxides' values were calculated beforehand in the DFT code, with the same PAW files. A threshold shift is the vacuum step of a blank, which is the same stack with a layer of HfO₂, less this stack's. The blank's layer has as many cations as this one. What HSE06 adds to the blank is taken from a blank with eight. No cell was tested for whether bonds still join the silica to the hafnia.", "check_against_measurements": "At this dose the method failed its check. With La, Al and Y, mean shifts from the blank were 0.165 V off, where predicting no shift gives 0.166, though the three came out in the measured order. From the stack with no layer, which wasn't the check's zero, they were 0.05 V off. The measured values were interpolated or scaled from other doses, and the other elements and quantities are unchecked at this one. No measured shift was compared for Bi. Measured with Sc alone, in other stacks: −0.05 V for a whole film of its oxide, with fixed charge taken out (Adachi et al., ECS Transactions 11(4), 157, 2007).", "limits": "There is no silicon channel, gate metal or fixed charge, and the layer was put at the interface by hand. The potentials have no explicit long-range electrostatics. PET-MAD's energies favour large dipoles more than r²SCAN's do, so it probably exaggerates differences between layers. The slab's free faces can set its gap. The melt's height is fixed by an assumed volume for each oxide, which the added thickness mostly repeats.", "note": "This is one small glass. Its step scatters from glass to glass by 0.6 to 1.2 V, depending on the layer, so only the mean of many is a prediction. A state's shares are as the DFT code divides it among the atoms, and another division would give other shares.", "zero_of_the_shifts": "The blank only adds HfO₂ to HfO₂, which should shift nothing, yet its vacuum step lies 0.21 ± 0.05 V from that of the stack with no layer, for an unknown cause. So the zero of these shifts is unsure by about that much, and those from the blank were mostly more negative than the measured ones.", "threshold_shift_of_all_cells_V": {"mean": -0.332, "standard_error": 0.062, "cells": 126, "mean_from_the_stack_with_no_layer": -0.119}, "r2SCAN": {"vacuum_step_hafnia_less_silica_eV": -1.306, "slab_gap_eV": 4.347, "highest_filled_state_shares": {"O": 0.93, "Si": 0.02, "Hf": 0.04, "Bi": 0.0, "Sc": 0.02}, "lowest_empty_state_shares": {"O": 0.39, "Si": 0.0, "Hf": 0.61, "Bi": 0.0, "Sc": 0.0}, "threshold_shift_V": 0.058, "largest_force_left_eV_per_angstrom": 0.062, "dopants": {"Bi": {"effective_coordination_number": 3.7, "oxygen_bond_angstrom": 2.195, "share_of_its_oxygens_on_Si": 1.0, "share_of_its_oxygens_on_Hf": 0.0}, "Sc": {"effective_coordination_number": 3.64, "oxygen_bond_angstrom": 1.99, "share_of_its_oxygens_on_Si": 0.88, "share_of_its_oxygens_on_Hf": 0.38}}, "Si_O_Si_bridges": 40, "oxygens_on_one_Si": 16, "O_O_bonds": 0}, "structure_from_the_learned_potentials": {"cell_angstrom": [10.5, 10.5, 28.0], "elements": "O O O O O O O O O O Si O O Si O Si O Si Si Si O O Si O Si Si O O O O O O O O O Si Si Si Si O O O O Si Si Si Si O O O O O O Si O Si Si Si O Si Si O O O Si O O O O O O O Hf O O Hf O O O Hf Hf O Hf O Hf Hf Hf Hf O Hf O O Hf O O O Hf Hf Hf O O O O O O O O O O O O Hf Hf O Hf Hf O O O Hf O O Hf O O O O O Hf O O O O O O Hf O O Hf O O O O Hf Bi O O O O Sc Sc Bi O O", "tags": "0000001010011001100101110011100000010111111100110101001010111010101111111112112222111122112121221122222111122212112212111111212121221221221122221111111111", "positions_angstrom": [[5.554, 1.892, 6.389], [6.562, 4.452, 5.88], [10.26, 9.547, 7.826], [0.335, 1.472, 8.945], [4.855, 10.169, 7.753], [3.696, 0.195, 5.412], [9.605, 3.941, 12.246], [0.95, 10.071, 5.499], [2.392, 8.958, 9.599], [6.982, 8.707, 7.854], [5.445, 3.518, 6.683], [1.534, 5.166, 12.392], [6.055, 1.546, 9.932], [2.313, 3.588, 6.316], [0.058, 5.784, 8.092], [3.34, 7.64, 9.691], [3.97, 7.906, 11.206], [0.138, 5.9, 6.477], [1.889, 1.726, 8.548], [0.75, 3.903, 11.697], [4.656, 7.613, 8.658], [0.22, 6.654, 10.727], [3.138, 9.047, 15.088], [8.19, 4.357, 10.067], [2.177, 0.62, 5.872], [10.296, 10.442, 9.154], [4.8, 5.502, 12.665], [4.301, 0.793, 11.764], [6.834, 3.825, 12.199], [8.821, 9.131, 5.795], [3.919, 3.954, 6.225], [5.776, 3.847, 8.273], [0.394, 7.495, 6.127], [2.238, 0.575, 7.481], [6.264, 9.827, 5.613], [7.21, 0.349, 10.103], [7.304, 8.705, 6.24], [4.517, 1.803, 10.522], [0.885, 5.759, 9.51], [10.247, 6.634, 13.449], [8.549, 0.324, 9.161], [5.92, 5.361, 10.249], [0.83, 4.225, 10.098], [5.456, 4.514, 11.584], [7.601, 5.665, 6.323], [6.919, 4.729, 9.077], [6.68, 1.694, 15.126], [7.909, 0.359, 11.579], [7.612, 5.646, 7.945], [2.441, 6.302, 9.376], [9.173, 5.46, 5.876], [10.044, 0.311, 13.189], [2.057, 3.175, 7.864], [10.387, 9.056, 6.283], [10.39, 9.908, 10.712], [5.102, 0.3, 6.269], [8.762, 7.214, 13.317], [5.566, 8.991, 8.619], [1.121, 2.47, 12.235], [0.861, 6.65, 12.276], [8.194, 4.583, 11.708], [7.103, 7.134, 5.786], [8.114, 7.488, 14.762], [1.957, 2.213, 5.45], [9.252, 10.062, 12.044], [1.336, 4.87, 5.966], [6.177, 9.544, 10.022], [7.993, 6.097, 12.346], [4.466, 3.309, 11.158], [8.779, 8.565, 12.412], [3.129, 1.621, 9.638], [5.254, 2.592, 15.062], [4.694, 2.98, 17.106], [1.326, 4.291, 18.58], [8.289, 6.762, 18.783], [1.334, 7.08, 21.055], [3.09, 4.16, 16.781], [9.978, 3.976, 16.882], [8.334, 5.715, 22.531], [10.084, 4.416, 22.16], [4.837, 1.831, 21.058], [4.837, 5.712, 22.527], [10.052, 5.331, 18.456], [8.355, 4.156, 18.81], [1.332, 2.862, 16.963], [8.245, 7.669, 16.805], [6.582, 9.664, 22.157], [6.587, 4.419, 22.158], [6.247, 0.526, 14.111], [6.449, 0.2, 18.468], [6.583, 8.192, 20.765], [10.13, 1.47, 16.99], [1.333, 1.83, 21.059], [1.214, 6.792, 18.94], [1.333, 8.52, 22.58], [8.332, 0.462, 22.535], [4.926, 7.992, 17.323], [10.262, 0.221, 18.466], [10.082, 9.666, 22.158], [3.085, 2.941, 20.774], [10.084, 2.942, 20.772], [8.331, 8.521, 22.577], [4.838, 3.272, 22.584], [6.43, 6.596, 16.877], [3.189, 10.197, 13.949], [4.897, 6.812, 18.961], [4.757, 4.324, 18.679], [4.831, 0.462, 22.53], [10.084, 8.191, 20.768], [3.084, 8.193, 20.768], [3.762, 9.594, 16.528], [8.334, 7.08, 21.053], [3.016, 5.458, 18.438], [1.741, 7.945, 12.527], [4.833, 7.08, 21.053], [3.085, 4.416, 22.16], [1.51, 9.55, 18.341], [1.335, 5.711, 22.528], [6.836, 9.089, 17.323], [6.588, 5.305, 18.478], [3.042, 7.05, 17.173], [9.659, 9.086, 17.426], [1.069, 7.938, 17.174], [1.631, 8.586, 15.393], [8.335, 3.273, 22.585], [1.083, 2.65, 15.04], [10.082, 5.663, 20.572], [8.304, 1.25, 18.838], [8.334, 1.829, 21.06], [4.899, 1.594, 18.804], [1.334, 3.269, 22.588], [3.077, 0.414, 20.574], [1.388, 1.532, 18.906], [3.084, 5.665, 20.574], [10.08, 0.413, 20.575], [3.144, 0.247, 18.374], [4.834, 8.52, 22.581], [6.581, 0.414, 20.574], [8.428, 2.77, 17.225], [4.778, 9.509, 18.771], [1.331, 0.461, 22.532], [6.586, 5.664, 20.57], [6.587, 2.942, 20.771], [3.083, 9.667, 22.158], [2.236, 9.771, 11.629], [8.155, 2.379, 15.048], [6.639, 1.273, 16.747], [4.253, 7.884, 14.71], [3.083, 1.626, 16.93], [10.24, 2.2, 13.797], [4.442, 1.19, 13.7], [5.293, 7.506, 12.838], [10.068, 6.615, 16.83], [6.624, 3.814, 17.048]]}, "structure_after_r2SCAN": {"cell_angstrom": [10.5, 10.5, 28.0], "elements": "O O O O O O O O O O Si O O Si O Si O Si Si Si O O Si O Si Si O O O O O O O O O Si Si Si Si O O O O Si Si Si Si O O O O O O Si O Si Si Si O Si Si O O O Si O O O O O O O Hf O O Hf O O O Hf Hf O Hf O Hf Hf Hf Hf O Hf O O Hf O O O Hf Hf Hf O O O O O O O O O O O O Hf Hf O Hf Hf O O O Hf O O Hf O O O O O Hf O O O O O O Hf O O Hf O O O O Hf Bi O O O O Sc Sc Bi O O", "tags": "0000001010011001100101110011100000010111111100110101001010111010101111111112112222111122112121221122222111122212112212111111212121221221221122221111111111", "positions_angstrom": [[5.554, 1.892, 6.389], [6.562, 4.452, 5.88], [10.26, 9.547, 7.826], [0.335, 1.472, 8.945], [4.855, 10.169, 7.753], [3.696, 0.195, 5.412], [9.6, 3.715, 12.151], [0.95, 10.071, 5.499], [2.366, 8.822, 9.58], [6.982, 8.707, 7.854], [5.445, 3.518, 6.683], [1.508, 4.902, 12.365], [6.071, 1.493, 9.962], [2.313, 3.588, 6.316], [0.058, 5.784, 8.092], [3.349, 7.538, 9.668], [4.005, 7.782, 11.168], [0.138, 5.9, 6.477], [1.889, 1.726, 8.548], [0.725, 3.685, 11.593], [4.656, 7.613, 8.658], [0.253, 6.496, 10.712], [3.218, 8.552, 14.917], [8.184, 4.201, 9.976], [2.177, 0.62, 5.872], [10.296, 10.442, 9.154], [4.864, 5.35, 12.669], [4.256, 0.671, 11.702], [6.849, 3.624, 12.118], [8.821, 9.131, 5.795], [3.919, 3.954, 6.225], [5.776, 3.847, 8.273], [0.394, 7.495, 6.127], [2.238, 0.575, 7.481], [6.264, 9.827, 5.613], [7.231, 0.307, 10.122], [7.304, 8.705, 6.24], [4.506, 1.721, 10.503], [0.919, 5.65, 9.475], [10.261, 6.474, 13.374], [8.56, 0.325, 9.172], [5.952, 5.316, 10.281], [0.83, 4.1, 10.019], [5.482, 4.375, 11.567], [7.601, 5.665, 6.323], [6.919, 4.729, 9.077], [6.776, 1.171, 14.885], [7.97, 0.256, 11.587], [7.612, 5.646, 7.945], [2.48, 6.176, 9.345], [9.173, 5.46, 5.876], [10.143, -0.053, 13.14], [2.057, 3.175, 7.864], [10.387, 9.056, 6.283], [10.393, 9.783, 10.646], [5.102, 0.3, 6.269], [8.777, 7.007, 13.142], [5.566, 8.991, 8.619], [1.068, 2.207, 12.029], [0.91, 6.419, 12.24], [8.207, 4.365, 11.614], [7.103, 7.134, 5.786], [8.075, 7.23, 14.563], [1.957, 2.213, 5.45], [9.273, 9.85, 11.959], [1.336, 4.87, 5.966], [6.197, 9.504, 10.03], [8.028, 5.887, 12.199], [4.449, 3.228, 11.113], [8.75, 8.349, 12.224], [3.136, 1.584, 9.606], [5.405, 2.15, 14.856], [4.818, 2.422, 16.894], [1.428, 3.703, 18.312], [8.392, 6.167, 18.542], [1.441, 6.445, 20.788], [3.216, 3.6, 16.539], [10.086, 3.396, 16.589], [8.44, 5.079, 22.264], [10.191, 3.78, 21.893], [4.943, 1.196, 20.791], [4.943, 5.076, 22.26], [10.156, 4.743, 18.174], [8.486, 3.561, 18.554], [1.463, 2.284, 16.724], [8.333, 7.132, 16.58], [6.689, 9.028, 21.89], [6.694, 3.783, 21.891], [6.226, 0.017, 13.914], [6.543, -0.377, 18.215], [6.689, 7.556, 20.498], [10.246, 0.895, 16.713], [1.44, 1.194, 20.792], [1.309, 6.189, 18.669], [1.44, 7.885, 22.313], [8.439, -0.173, 22.267], [5.024, 7.426, 17.061], [10.369, -0.351, 18.197], [10.189, 9.03, 21.891], [3.192, 2.306, 20.506], [10.191, 2.306, 20.505], [8.438, 7.886, 22.31], [4.944, 2.636, 22.317], [6.543, 6.032, 16.624], [3.285, 9.721, 13.803], [5.003, 6.213, 18.682], [4.869, 3.74, 18.447], [4.937, -0.173, 22.263], [10.191, 7.556, 20.501], [3.191, 7.557, 20.501], [3.836, 9.077, 16.353], [8.44, 6.444, 20.786], [3.128, 4.883, 18.166], [1.842, 7.674, 12.472], [4.94, 6.444, 20.786], [3.192, 3.78, 21.893], [1.605, 8.974, 18.093], [1.442, 5.075, 22.261], [6.929, 8.529, 17.09], [6.7, 4.735, 18.216], [3.135, 6.493, 16.927], [9.756, 8.511, 17.207], [1.146, 7.365, 16.942], [1.718, 8.081, 15.2], [8.442, 2.637, 22.317], [1.307, 2.121, 14.789], [10.188, 5.027, 20.305], [8.414, 0.663, 18.577], [8.441, 1.193, 20.793], [5.002, 1.004, 18.554], [1.44, 2.634, 22.32], [3.183, -0.222, 20.306], [1.503, 0.947, 18.631], [3.191, 5.029, 20.306], [10.186, -0.222, 20.308], [3.252, -0.336, 18.116], [4.94, 7.884, 22.314], [6.688, -0.222, 20.306], [8.541, 2.192, 16.986], [4.886, 8.923, 18.534], [1.438, -0.174, 22.265], [6.692, 5.028, 20.303], [6.694, 2.307, 20.504], [3.189, 9.031, 21.891], [2.203, 9.558, 11.617], [8.254, 1.841, 14.798], [6.74, 0.725, 16.495], [4.39, 7.444, 14.596], [3.22, 1.065, 16.657], [10.318, 1.848, 13.667], [4.424, 0.812, 13.64], [5.413, 7.333, 12.706], [10.137, 6.048, 16.557], [6.748, 3.254, 16.819]]}, "run_times": ["melt and quench of 2 cells with the learned potential PET-MAD, 64 runs (154 atoms): 2,175 to 4,203 s each on 4 vCPUs (AMD EPYC, Intel Xeon).", "r²SCAN relaxation, 128 runs (154 atoms): 75 to 1,168 s each on 16 vCPUs (AMD EPYC, Intel Xeon).", "HSE06 single point, 4 runs (154 atoms): 345 to 671 s each on 16 vCPUs (AMD EPYC, Intel Xeon)."]}